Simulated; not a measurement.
{"formula": "Sc3Zn3Al", "space_group": "Imm2", "property": "relaxed structure and formation energy", "method": {"name": "r²SCAN", "program": "dft", "known_error": "On alloys and other crystals with few anions or none in our tests, it missed measured formation enthalpies by 0.05 eV per atom and volumes by 1.5% on average. Its competing phases and elements may have used any of our builds. Put on one zero, their energies agreed within 0.13 meV per atom in nine of ten, but about one magnetic run in fifty ended in another state."}, "notes": ["A learned potential took the relaxation's first steps, and DFT finished it. No distortion of lower symmetry was looked for, except any that an order of spins or orbitals brings, so the crystal may be unstable against one.", "The hull is built from a list of measured and predicted phases of these elements, in the same method. Most of those were relaxed by a learned potential and then loosely by DFT, which in a few left the potential's cell as it was.", "In our tests the cohesive energies of 22 transition metals missed by 0.4 eV per atom on average, and a compound carries its elements' errors in proportion.", "The states at the Fermi level are averaged over about 0.1 eV.", "A label such as Sc1 counts that element's sites, in the structure's order.", "The formation energy is relative to hcp Sc (ferromagnetic in r²SCAN, unlike the real metal; the moments lower that metal by about 40 meV per Sc atom), hcp Zn and fcc Al.", "Our list of phases has no other structure of this formula, so none was compared."], "caution": "Some of these results are doubtful; see the notes after them.", "values": {"formation_energy_eV_per_atom": -0.393, "energy_above_hull_meV_per_atom": 50, "cohesive_energy_eV_per_atom": 3.26, "band_gap_eV": 0.0, "states_at_fermi_level_per_eV_per_atom": 0.61, "unenhanced_sommerfeld_coefficient_mJ_per_K2_per_mol_of_atoms": 1.44, "density_g_per_cm3": 4.58, "volume_Å3_per_atom": 18.55, "magnetic_order": "ferromagnetic", "kind_of_order_is_decided_in_this_method": false, "net_moment_μB_per_formula_unit": 0.96, "dimensions_of_bonding": 3, "is_polar": true, "nearest_neighbours_Å": {"Zn–Al": 2.5, "Zn–Zn": 2.53, "Sc–Zn": 2.86}, "neighbours": {"Sc1": "7 Zn (2 at 2.86, 4 at 2.88 and 1 at 2.98 Å) and 6 Sc (2 at 3.29 and 4 at 3.32 Å)", "Sc2": "5 Zn (4 at 2.90 and 1 at 2.92 Å), 2 Al at 2.94 Å and 6 Sc (2 at 3.29 and 4 at 3.32 Å)", "Sc3": "8 Zn (4 at 2.96, 2 at 3.05 and 2 at 3.14 Å), 4 Al at 2.99 Å and 2 Sc at 3.29 Å", "Zn1": "4 Zn (2 at 2.53 and 2 at 3.29 Å, the nearest two 116° apart) and 7 Sc (4 at 2.88, 1 at 2.92 and 2 at 3.05 Å)", "Zn2": "2 Al at 2.55 Å (114° apart), 7 Sc (4 at 2.90, 1 at 2.98 and 2 at 3.14 Å) and 2 Zn at 3.29 Å", "Zn3": "1 Al at 2.50 Å, 2 Zn at 2.53 Å and 6 Sc (2 at 2.86 and 4 at 2.96 Å)", "Al": "3 Zn (1 at 2.50 and 2 at 2.55 Å) and 6 Sc (2 at 2.94 and 4 at 2.99 Å)"}, "shortest_distances_of_other_pairs_Å": {"Al–Al": 3.29}, "lowest_mixture_of_other_formulas": [{"formula": "ScZn", "space_group": "Pm-3m", "share_of_atoms": 0.571, "formation_energy_eV_per_atom": -0.407, "structure_is_from": "the Materials Project"}, {"formula": "ScZnAl", "space_group": "P6_3mc", "share_of_atoms": 0.429, "formation_energy_eV_per_atom": -0.489, "structure_is_from": "our own calculations"}], "energy_above_that_mixture_meV_per_atom": 50}, "structure": {"cell": {"a": 3.289, "b": 4.287, "c": 18.419}, "sites": [["Sc", "2a", 0, 0, 0], ["Sc", "2a", 0, 0, 0.3952], ["Sc", "2b", 0, 0.5, 0.1931], ["Zn", "2a", 0, 0, 0.5539], ["Zn", "2a", 0, 0, 0.8384], ["Zn", "2b", 0, 0.5, 0.6272], ["Al", "2b", 0, 0.5, 0.7632]], "relaxed_in": "r²SCAN", "before_relaxation": {"source": "a calculated one from the Alexandria database", "space_group": "Imm2", "cell": {"a": 3.267, "b": 4.351, "c": 18.503}, "sites": [["Sc", "2a", 0, 0, 0], ["Sc", "2a", 0, 0, 0.3978], ["Sc", "2b", 0, 0.5, 0.1961], ["Zn", "2a", 0, 0, 0.5549], ["Zn", "2a", 0, 0, 0.8415], ["Zn", "2b", 0, 0.5, 0.6289], ["Al", "2b", 0, 0.5, 0.7657]]}}, "notes_on_the_results": {"notes": ["The magnetic order is undecided, since the lowest states are too close to rank with confidence. DFT often gives a metal weak moments that the real one lacks, so this one's may not be real."]}, "run_times": {"relaxation_and_ground_state": ["The learned potential PET-MAD, first guess at the structure, which DFT may not use (7 atoms): 13 s on 4 vCPUs (AMD EPYC).", "r²SCAN single point, 7 runs (7 atoms): from 12 s (336 k-points, light settings) to 55 s (336 k-points, spin-polarised, light settings) on 4 vCPUs (AMD EPYC), summing to 3.9 min.", "r²SCAN single point, 11 runs (spin-polarised): from 17 s (14 atoms, 144 k-points, light settings) to 42 s (14 atoms, 360 k-points) on 16 vCPUs (AMD EPYC), summing to 5.4 min.", "r²SCAN relaxation, 3 runs (7 atoms, spin-polarised): from 25 s (288 k-points, 5 steps) to 44 s (675 k-points, 5 steps) on 16 vCPUs (AMD EPYC), summing to 1.7 min.", "r²SCAN single point with band energies (7 atoms, 720 k-points, bands at 282 k-points, spin-polarised): 26 s on 16 vCPUs (AMD EPYC).", "Together these used 2.3 vCPU-hours."]}}